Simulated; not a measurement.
{"formula": "Nd(OH)2Cl", "space_group": "P2_1/m", "property": "Bader charges", "method": {"name": "r²SCAN, with Bader's analysis of the density", "program": "our DFT code", "known_error": "In our tests on ten compounds of lanthanides with 4f in the core, our DFT code's charge on the lanthanide was 0.03 to 0.08 e higher than VASP's, and no other element's differed by more."}, "notes": ["A Bader charge is not an oxidation state: in a salt it's usually smaller, and in an alloy it also counts how the atoms share the space.", "Our own script averages the atoms' charges, and gives any maximum of the density on a bond between two like atoms of a non-metal or metalloid to those atoms.", "The remaining notes are on the crystal's structure and ground state.", "Nd is calculated as trivalent, with its 4f electrons held in the core, so their moment and levels are left out. Its PAW file is pslibrary's, regenerated with an added f projector that was set by agreement with VASP.", "The gap in r²SCAN is usually too narrow, but the 4f levels that are left out, above all Pr's and Tb's, can really lie inside a wide gap, and make the real one narrower still."], "structure": {"cell": {"a": 6.226, "b": 3.889, "c": 6.863, "beta": 113.37}, "sites": [["Nd", "2e", 0.188, 0.25, 0.3655], ["O", "2e", 0.0754, 0.25, 0.6654], ["O", "2e", 0.6008, 0.25, 0.419], ["H", "2e", 0.202, 0.25, 0.8041], ["H", "2e", 0.6128, 0.25, 0.2831], ["Cl", "2e", 0.747, 0.25, 0.9412]], "relaxed_in": "r²SCAN", "starting_structure": "a measured one from the Crystallography Open Database"}, "values": {"mean_charges_e": {"Nd": 2.27, "O": -1.32, "H": 0.57, "Cl": -0.78}, "mean_basin_volumes_Å3": {"Nd": 16.3, "O": 13.6, "H": 2.5, "Cl": 27.7}}, "ground_state": {"method": "r²SCAN", "program": "our DFT code", "energy_above_hull_meV_per_atom": 0, "magnetic_order_without_4f_moments": "none"}, "notes_on_the_results": {"notes": ["The remaining notes are on the crystal's structure and ground state.", "An estimate puts this formula's other structure higher. It rests on a stored DFT result in VASP's r²SCAN, shifted by a fit to the scale of our DFT code's r²SCAN. Only the shift depends on a structure that a learned potential relaxed."]}, "run_times": {"this_property": ["Our DFT code, r²SCAN single point with Bader charges (12 atoms, 240 k-points): 17 s on 4 vCPUs (AMD EPYC)."]}}